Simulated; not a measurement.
{"formula": "Yb2PdWO6", "space_group": "C2/m", "property": "magnetic ground state among collinear orders", "method": {"name": "r²SCAN+U (U = 3 eV on W)", "program": "dft", "known_error": "On oxides and halides with a U in our tests, it told rightly whether a magnet has a net moment or is an antiferromagnet in 158 of 184, missed measured ordered moments by 0.3 μB on average, and gave an order to 10 of 11 that really have none."}, "notes": ["The moments are spins alone, and a site's is that within a sphere whose radius is about 0.4 of its atom's shortest bond.", "A label such as O2 counts that element's sites, in the structure's order.", "The values with spin–orbit coupling rest on a further run, with no atom moved and the spins started along c. All the others leave it out.", "r²SCAN binds trivalent Yb too weakly, by about 0.6 eV for each Yb atom beyond its usual error, and divalent YbCl₂ by 0.4, in our tests against measurement. It also puts Yb's filled 4f levels too high, which narrows the gap of a compound of divalent Yb or closes it."], "caution": "Some of these results are doubtful; see the notes after them.", "structure": {"cell": {"a": 10.052, "b": 5.398, "c": 5.175, "beta": 112.12}, "sites": [["Yb", "4i", 0.2357, 0, 0.7136], ["Pd", "2a", 0, 0, 0], ["W", "2d", 0, 0.5, 0.5], ["O", "4i", 0.3328, 0, 0.1704], ["O", "8j", 0.0935, 0.2532, 0.353]], "relaxed_in": "r²SCAN+U (U = 3 eV on W)", "starting_structure": "a calculated one from the Alexandria database"}, "values": {"magnetic_order": "ferromagnetic", "kind_of_order_is_decided_in_this_method": false, "net_moment_μB_per_formula_unit": 2.0, "magnetisation_T": 0.18, "site_moments_μB": {"Yb": 0.52, "Pd": 0.68, "O2": 0.04}, "spin_polarisation_at_fermi_level_percent": -100, "whole_band_gap_of_the_insulating_spin_eV": 1.18, "with_spin_orbit": {"sizes_of_spin_moments_μB": {"Yb": 0.4, "Pd": 0.66}, "net_spin_moment_μB_per_formula_unit": 1.76}, "without_it_on_the_same_k_points": {"sizes_of_spin_moments_μB": {"Yb": 0.52, "Pd": 0.68}, "net_spin_moment_μB_per_formula_unit": 2.0}, "list_of_orders": [{"order": "spins opposed in all of the Pd–Pd pairs at 5.17 Å, none at 5.40 Å, none at 5.71 Å, all of the Yb–Yb pairs at 3.57 Å, all at 4.41 Å and all of the Pd–Yb pairs at 3.23 Å", "energy_meV_per_magnetic_atom": -3.2}, {"order": "spins opposed in none of the Pd–Pd pairs at 5.17 Å, all at 5.40 Å, half at 5.71 Å, half of the Yb–Yb pairs at 3.57 Å, all at 4.41 Å and half of the Pd–Yb pairs at 3.23 Å", "energy_meV_per_magnetic_atom": -1.5}, {"order": "Pd opposed to Yb (spins opposed in none of the Pd–Pd pairs at 5.17 Å, none at 5.40 Å, none at 5.71 Å, none of the Yb–Yb pairs at 3.57 Å, none at 4.41 Å and all of the Pd–Yb pairs at 3.23 Å)", "energy_meV_per_magnetic_atom": 0}, {"order": "Pd opposed to Yb (spins opposed in none of the Pd–Pd pairs at 5.17 Å, none at 5.40 Å, none at 5.71 Å, none of the Yb–Yb pairs at 3.57 Å, none at 4.41 Å and all of the Pd–Yb pairs at 3.23 Å) with another filling of the orbitals", "energy_meV_per_magnetic_atom": 19.4}]}, "ground_state": {"method": "r²SCAN+U", "program": "dft", "energy_above_hull_meV_per_atom": 244}, "notes_on_the_results": {"notes": ["By their coarse meshes of k-points, the list's energies can be several meV off.", "The polarisation is averaged over about 0.1 eV, and is negative since it favours the minority spin.", "The magnetic order is undecided, since the lowest states are too close to rank with confidence. One of them has a net moment of 1.0 μB per formula unit, and the values are for another.", "This is the lowest state found from 14 collinear starts. The list's distances and energies, per Yb or Pd atom, are from rougher runs with fewer k-points, on the structure relaxed from parallel spins. With the full k-points, and relaxed only where that promised a gain, the best other state (spins opposed in none of the Pd–Pd pairs at 5.17 Å, none at 5.40 Å, none at 5.71 Å, all of Yb–Yb at 3.57 Å, all at 4.41 Å and half of Pd–Yb at 3.23 Å) lies 1.7 meV per Yb or Pd atom higher. The list leaves out further states, from +1.0 up.", "It is a half-metal, with its gap in the majority spin.", "The crystal comes out as a metal with its U, which suits insulators: a U favours moments, and an order of charges or orbitals that would open a gap can be missed."]}}